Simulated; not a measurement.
{"formula": "LiCaCrF6", "space_group": "P-31c", "property": "refractive index and optical absorption", "method": {"name": "r²SCAN+U by independent particles, moved to HSE06's gap, without excitons, local fields, phonons or spin–orbit coupling", "program": "dft", "known_error": "We have no test on magnets, and in our tests on 54 other crystals with direct gaps over 1.2 eV, it missed the refractive index measured below the gap by 3% on average."}, "notes": ["In a magnet one shift for all transitions is crude, and those within an ion's own shell, which colour many such crystals, are missing.", "The onsets share the error of HSE06's gap. In our tests on 44 magnetic insulators of 3d metals, HSE06 missed the measured gap, mostly an edge of absorption, by 0.7 eV on average, and was usually too wide.", "Coordinates of k are in the reciprocal axes of the conventional cell.", "The remaining notes are on the crystal's structure and ground state.", "In our tests on five chlorides and bromides, the gap in r²SCAN with a U was up to 1.5 eV too narrow. We have tested no fluoride, whose gap may be several eV too narrow.", "r²SCAN+U can choose the wrong magnetic order, or give one to a crystal that really has none."], "caution": "The crystal's structure or ground state is in some doubt; see the notes after the results.", "structure": {"cell": {"a": 5.085, "c": 9.791}, "sites": [["Li", "2c", "1/3", "2/3", 0.25], ["Ca", "2b", 0, 0, 0], ["Cr", "2d", "2/3", "1/3", 0.25], ["F", "12i", 0.0147, 0.3633, 0.6404]], "relaxed_in": "r²SCAN+U (U = 1 eV on Cr)", "starting_structure": "a calculated one from the Materials Project"}, "values": {"refractive_index_at_long_wavelengths": 1.47, "electronic_permittivity": 2.17, "refractive_index_at_589_nm": 1.48, "birefringence_at_long_wavelengths": 0.006, "birefringence_at_589_nm": 0.006, "abbe_number": 80, "onset_of_direct_absorption_at_1_per_μm_eV": 6.14, "onset_above_band_gap_eV": 0.09, "onset_of_direct_absorption_at_10_per_μm_eV": 8.54, "direct_absorption_at_589_nm_per_μm": 0, "efficiency_of_an_ideal_solar_cell_0.5_μm_thick_by_direct_absorption_percent": 0.0}, "ground_state": {"method": "r²SCAN+U", "program": "dft", "energy_above_hull_meV_per_atom": 0, "magnetic_order": "ferromagnetic", "kind_of_order_is_decided_in_this_method": false}, "notes_on_the_results": {"notes": ["Every transition is moved up by 1.78 eV, which makes the least direct gap 6.06 eV, as in HSE06. That is also its band gap, to within 0.02 eV.", "The transition across r²SCAN+U's least direct gap, at a point near k = (0.25, 0.21, 0.47), is forbidden or nearly so: its Kane energy 2|p|²/m is under 0.01 eV. No transition at that point up to 3.0 eV higher has a mean Kane energy of 1 eV.", "The polarisations' onsets lie close together: their spread, from where one reaches 1 per μm to where all do, is 0.07 eV.", "Up to 13 eV, the mean ε₂, smoothed, has peaks of 1.9 at 9.3 eV, 3.6 at 10.0 eV and 1.7 at 11.3 eV.", "The remaining notes are on the crystal's structure and ground state.", "The magnetic order is undecided, since the lowest states are too close to rank with confidence.", "The gap depends on the order: in r²SCAN+U and on the same k-points, another state, with opposed spins and no net moment, has a gap that is 0.06 eV wider."]}, "run_times": {"this_property": ["HSE06 single point with band energies (18 atoms, 32 k-points, bands at 4 k-points, spin-polarised): 33 s on 16 vCPUs (AMD EPYC).", "r²SCAN+U single point with independent-particle optics, 2 runs (18 atoms, 256 k-points, spin-polarised): 21 s (1 k-point for the optics, 50 empty bands) and 6.0 min (70 empty bands) on 16 vCPUs (AMD EPYC).", "Together these used 1.8 vCPU-hours."]}}